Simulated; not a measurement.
{"formula": "C3N", "space_group": "Cmmm", "property": "Bader charges", "method": {"name": "r²SCAN+rVV10, with Bader's analysis of the density", "program": "our DFT code", "known_error": "In our tests on over 100 crystals, our DFT code's and VASP's mean charges of an element differed by 0.01 e in the median, and by about 0.3 e at most, in perchlorates, where our DFT code's match a calculation with all the electrons."}, "notes": ["A Bader charge is not an oxidation state: in a salt it's usually smaller, and in an alloy it also counts how the atoms share the space.", "Our own script averages the atoms' charges, and gives any maximum of the density on a bond between two like atoms of a non-metal or metalloid to those atoms.", "Electrons between the atoms, as in an electride, count as an atom's unless the density has a maximum there."], "caution": "The crystal's structure or ground state is in some doubt; see the notes after the results.", "values": {"mean_charges_e": {"C": 0.0, "N": -0.01}, "mean_basin_volumes_Å3": {"C": 9.6, "N": 18.1}}, "structure": {"cell": {"a": 4.252, "b": 7.363, "c": 6.331}, "sites": [["C", "4g", 0.1667, 0, 0], ["C", "8p", 0.1667, 0.3334, 0], ["N", "4j", 0, 0.4256, 0.5]], "relaxed_in": "r²SCAN+rVV10", "starting_structure": "a calculated one from the Open Quantum Materials Database"}, "ground_state": {"method": "r²SCAN+rVV10", "program": "our DFT code", "energy_above_hull_meV_per_atom": 18, "magnetic_order": "none"}, "notes_on_the_results": {"notes": ["The basins leave out 5% of the cell, where the density is under 0.001 electrons per bohr³.", "The remaining notes are on the crystal's structure and ground state.", "The ground state's bands, in r²SCAN+rVV10, touch or overlap only slightly, and that functional can close a real gap."]}, "run_times": {"this_property": ["Our DFT code, r²SCAN+rVV10 single point with Bader charges (8 atoms, 1,008 k-points): 5 s on 16 vCPUs (AMD EPYC)."]}}